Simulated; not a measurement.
{"formula": "NaLaNb4O12", "space_group": "I4/mmm", "property": "spin–orbit splittings at the band edges", "method": {"name": "r²SCAN with spin–orbit coupling", "program": "dft", "known_error": "In our tests on 11 semiconductors with no atom heavier than tellurium, r²SCAN's split-off energies were typically 5% under the measured ones (in Carrier and Wei, arXiv:cond-mat/0403409), while its gaps are usually too narrow, and its spin splittings have had only one test against measurement (Sakano et al., arXiv:1205.3005)."}, "notes": ["The bands, and so the gap, were made self-consistent with spin–orbit coupling, with no atom moved.", "The crystal has an inversion, which with time reversal keeps every level twofold, so no band's spins are split.", "Coordinates of k are in the reciprocal axes of the conventional cell.", "The remaining notes are on the crystal's structure and ground state.", "The gap in r²SCAN is typically 20 to 30% too narrow, by our tests."], "structure": {"cell": {"a": 5.545, "c": 15.885}, "sites": [["Na", "2a", 0, 0, 0], ["La", "2b", 0, 0, 0.5], ["Nb", "8g", 0, 0.5, 0.1296], ["O", "4c", 0, 0.5, 0], ["O", "4d", 0, 0.5, 0.25], ["O", "16m", 0.2444, 0.2444, 0.3849]], "relaxed_in": "r²SCAN", "starting_structure": "a calculated one from the Materials Project"}, "values": {"r²SCAN_gap_without_the_coupling_eV": 1.9, "r²SCAN_gap_with_the_coupling_eV": 1.9, "valence_top_at": "zone-boundary point k = (0.5, 0.5, 0)", "conduction_bottom_at": "Γ", "valence_spin_splitting_meV": 0, "valence_spin_splitting_coefficient_α_eV_Å": 0, "conduction_spin_splitting_meV": 0, "conduction_spin_splitting_coefficient_α_eV_Å": 0}, "ground_state": {"method": "r²SCAN", "program": "dft", "energy_above_hull_meV_per_atom": 35, "magnetic_order": "none"}, "notes_on_the_results": {"notes": ["Without the coupling, neither edge is a threefold level that lies clear of the other bands, so no split-off energy is given."]}, "run_times": {"this_property": ["r²SCAN+SOC single point with band energies (18 atoms, 32 k-points, with a search for the band edges over many further k-points): 9 s on 16 vCPUs (AMD EPYC)."]}}